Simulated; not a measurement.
{"formula": "Ba12Ga3O4", "space_group": "Im-3", "property": "surface energy and work function", "of": {"face": "(1 1 0)", "terminations": ["2 Ba, with Ba at 1.32 Å beneath it as cut", "2 Ba, with Ba2Ga2O2 at 1.67 Å beneath it as cut"]}, "method": {"name": "r²SCAN+rVV10 on a slab", "program": "dft", "known_error": "In our r²SCAN tests, work functions were 0.2 eV too low on average and up to 0.7 (37 faces of 16 crystals), and five elements' mean surface energies within 21% of measurement; compounds' are untested."}, "notes": ["The surface stress is rough: in our test on one face of a metal, it went from 0.8 to 1.9 N/m with the mesh and the thickness.", "The cut breaks 4.8 Ba–Ga (3.41 to 3.78 Å) and 4.8 Ba–O (2.74 Å) bonds per nm², besides 6.0 Ba–Ga (4.25 Å) contacts, for the two new faces together.", "The slab's two sides differ, so its energy and stress are their means, and any pair of numbers is in the order of the terminations.", "The slab is bare and stoichiometric. A learned potential (PET-OMat) chose its cut and starting positions, from which r²SCAN+rVV10 relaxed it, with its middle held. A reconstruction may have been missed, and no other thickness was tried."], "values": {"mean_surface_energy_J_per_m2": 0.48, "work_function_eV": [2.18, 2.12], "mean_tensile_surface_stress_averaged_over_directions_N_per_m": 0.8, "outer_atoms_move_out_from_slab_middle_A": [{"Ba": -0.26}, {"Ba": -0.28}]}, "structure": {"cell": {"a": 10.826}, "sites": [["Ba", "24g", 0, 0.2271, 0.2819], ["Ga", "6b", 0, 0.5, 0.5], ["O", "8c", 0.25, 0.25, 0.25]], "relaxed_in": "r²SCAN+rVV10", "starting_structure": "a calculated one from the Alexandria database", "slab": {"atoms": 38, "thickness_A": 15.3, "surface_cell": {"a": 9.38, "b": 9.38, "gamma": 109.5}}}, "ground_state": {"method": "r²SCAN+rVV10", "program": "dft", "energy_above_hull_meV_per_atom": 23, "magnetic_order": "none"}, "notes_on_the_results": {"notes": ["Another cut of this face gives 0.55 J/m², as the mean of its two sides."]}, "run_times": {"this_property": ["The learned potential PET-OMat, first guess at the structure, which DFT may not use (19 atoms): 9 s on 4 vCPUs (Intel Xeon).", "The learned potential PET-OMat, screening and relaxations of candidate slabs, 4 runs: from 85 s to 4.7 min (both of those: at most 112 atoms, 1 face) on 16 vCPUs, summing to 14 min.", "r²SCAN+rVV10 relaxation in a fixed cell, 6 runs (cell with vacuum): from 46 s (38 atoms, 16 k-points, 4 steps) to 5.7 min (76 atoms, 12 k-points, 7 steps) on 16 vCPUs, summing to 16 min.", "r²SCAN+rVV10 relaxation in a fixed cell (57 atoms, 12 k-points, cell with vacuum, 11 steps): 15 s on one H100 GPU.", "r²SCAN+rVV10 single point, 3 runs: from 5 s (38 atoms, 36 k-points, cell with vacuum) to 10 s (76 atoms, 24 k-points, cell with vacuum) on one H100 GPU, summing to 22 s.", "r²SCAN+rVV10 single point, 4 runs: from 3.2 min (19 atoms, 324 k-points) to 7.4 min (19 atoms, 360 k-points) on 4 vCPUs (Intel Xeon), summing to 20 min.", "r²SCAN+rVV10 single point, 4 runs (cell with vacuum): from 1.7 min (57 atoms, 24 k-points) to 2.9 min (38 atoms, 25 k-points) on 16 vCPUs, summing to 8.5 min.", "Together these used 11 vCPU-hours and 37 s of an H100.", "These runs were for 7 cuts of its faces together."]}}